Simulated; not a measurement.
{"formula": "YCuTe2", "space_group": "P3m1", "property": "point defect", "of": {"defect": "interstitial Y"}, "method": {"name": "HSE06 supercell at one k-point, with the atoms held where r²SCAN+rVV10 left them after a search in PBEsol, and corrected for its size", "program": "VASP 6.6.1, with our DFT code for the band gap and the permittivities, and pydefect 0.10.1 for the correction"}, "notes": ["Charges from +3 to −1 were calculated, in a supercell of 48 atoms whose images lie 11.0 Å apart. There, at one mean-value k-point, away from Γ, VASP relaxed 15 defect structures with PBEsol, and then, with r²SCAN+rVV10, the best at each charge that the defect held. A relaxation stops, often at its first step in the second functional, once it is predicted to gain under 4 meV more in the first or 8 meV in the second, and that gain is counted. One that runs out of steps may have up to 50 meV left. The size correction (after Kumagai and Oba) uses a static permittivity of 13.5 to 18.2 by axis.", "Each charge's spin was chosen at a k-point that splits degenerate levels, and in PBEsol unless another came close there, so a higher one may be the true one. Only its likeliest places were calculated, so a lower one may have been missed. Only the nearest neighbours are listed, so longer bonds may be left out.", "The remaining notes are on the crystal's structure and ground state.", "r²SCAN+rVV10 puts Cu's and Ag's filled d levels too high, so such a compound's gap is typically 0.6 to 1.1 eV too narrow, and can close.", "With spin–orbit coupling a gap in r²SCAN+rVV10 is usually too narrow, so it needn't be nearer the real one than the gap without."], "caution": "Some of these results are doubtful; see the notes after them.", "structure": {"cell": {"a": 4.323, "c": 6.856}, "sites": [["Y", "1a", 0, 0, 0], ["Cu", "1b", "1/3", "2/3", 0.3732], ["Te", "1b", "1/3", "2/3", 0.7523], ["Te", "1c", "2/3", "1/3", 0.2771]], "relaxed_in": "r²SCAN+rVV10", "starting_structure": "a calculated one from the Open Quantum Materials Database"}, "values": {"host_band_gap_eV": 1.13, "further_charges_may_be_stable": true}, "ground_state": {"method": "r²SCAN+rVV10", "program": "our DFT code", "energy_above_hull_meV_per_atom": 29, "magnetic_order": "none"}, "notes_on_the_results": {"notes": ["VASP then ran HSE06 on five of the defect's structures and on the perfect cell, with the atoms held. Those are the states that were stable in r²SCAN or might become so, and the hybrid hasn't tested any other charge. The valence-band top is the perfect cell's highest level, moved by r²SCAN's step from its k-point to the true top, and the gap of 1.1 eV is HSE06's by our DFT code. These values leave out spin–orbit coupling, which narrows the ground state's gap by 0.23 eV.", "As the Fermi level rises through the gap, the defect's charge goes from +3 to +2, then +1, then 0. (+3/+2) lies 0.38 eV above the valence-band top and 0.74 eV below the conduction-band bottom. (+2/+1) lies 0.83 eV above the valence-band top and 0.30 eV below the conduction-band bottom. (+1/0) isn't settled: at a charge of 0, its electron might trap itself in so polar a crystal, and no distortion that would trap it was calculated. It isn't known whether the defect can turn negative.", "Counting from the valence-band top, the study from r²SCAN+rVV10's energies, in the same gap, has (+3/+2) at 0.32 eV; (+2/+1) at 0.78 eV; (+1/0) not settled.", "At a charge of +3, it has 6 Te at 2.88 to 3.18 Å and 3 Cu at 2.92 to 3.25 Å, and one Cu atom has moved 1.4 Å off its site. At a charge of +2, with one unpaired electron and 66% of the atoms' spin on two Y, it has 3 Cu at 2.89 Å, 6 Te at 3.01 to 3.08 Å and 2 Y at 3.35 to 3.81 Å. At a charge of +1, it has 3 Cu at 2.88 Å, 6 Te at 3.02 to 3.06 Å and 2 Y at 3.33 to 3.71 Å.", "These further numbers aren't settled. By HSE06's own states, at +3, +2, +1, 0 and −1, (+1/0) lies 0.11 eV inside the conduction band. The energy of so spread an electron depends on the cell. At its one k-point, the perfect crystal's lowest empty level lies 0.45 eV above the conduction-band bottom, and the electron gains up to 0.10 eV by exchange with itself.", "The remaining notes are on the crystal's structure and ground state.", "Another structure of this formula, one from the Materials Project in space group P2/m, lies 7 meV per atom below the crystal."], "on_the_method": {"known_error": "This sort of defect wasn't checked systematically, but donors' levels deeper than 0.1 eV were 0.3 eV from measured ones on average, and anion vacancies' 0.5 eV."}}, "run_times": {"this_property": ["Our DFT code, r²SCAN single point, 2 runs (4 atoms): 6 s (108 k-points) and 9 s (450 k-points) on 4 vCPUs (AMD EPYC).", "Our DFT code, r²SCAN single point with band energies, 3 runs (4 atoms, 243 k-points): from 10 s (bands at 12 k-points) to 15 s (bands at 142 k-points) on 4 vCPUs (AMD EPYC), summing to 36 s.", "Our DFT code, HSE06 single point with band energies (4 atoms, 196 k-points, bands at 3 k-points): 43 s on 16 vCPUs (AMD EPYC).", "Our DFT code, HSE06 single point (4 atoms, 196 k-points): 27 s on 16 vCPUs (AMD EPYC).", "Our DFT code, r²SCAN single point with band energies (4 atoms, 240 k-points, bands at 4 k-points): 5 s on 4 vCPUs (AMD EPYC).", "Our DFT code, r²SCAN DFPT Γ-point phonons, permittivity and Born charges with their ground state (4 atoms, 196 k-points, 700-point k-mesh for the density and further k-points of its own for the field's response): 81 s on 4 vCPUs (AMD EPYC).", "pydefect, finite-size charge corrections, 23 runs: 2 to 3 s each on 4 vCPUs, summing to 51 s.", "Its runs, timed or not, include those on the perfect crystal, and the semilocal search for the defect's structures."]}}